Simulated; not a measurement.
{"property": "core-level binding energies and their shifts (XPS)", "surface": "bare Mo(110)", "species": "MeSO3H (methanesulfonic acid), after a reaction on the surface. It is split into CH3OS (bonded to the surface's Mo), O (bonded to the surface's Mo) and OH (bonded to the surface's Mo). Within the adsorbate 2 S–O bonds opened.", "structure_from": "r²SCAN+rVV10 in our DFT code relaxed it, after a search with a learned potential. That search was for the whole adsorbate and met this product on the way, so other products may lie lower, and the barrier to it wasn't calculated. In that functional it lies at -6.60 eV from the clean slab and the free adsorbate.", "series": ["Core levels of the products of the adsorption of MeSO3H on the close-packed faces of bare metals, changing the metal", "Core levels of the products of the adsorption of MeSO3H on the metals, nitrides and oxides that meet in selective deposition, changing the surface"], "slab": "The slab was cut from the bulk crystal, with 4 atomic layers. The lowest 2 are held at the bulk's places. Here its cell has 64 Mo, C, S, 3 O and 4 H in all, on 1.12 nm², which makes 0.89 of the added species per nm².", "definition": "A binding energy is the energy that takes one electron out of that atom's core shell, with the other electrons relaxed and the nuclei held, as in the main line of an X-ray photoelectron spectrum (XPS). It counts from the Fermi level. For a shift from a gas, the clean face's work function is added. A shift is this line less the other, so that a positive one is a higher binding energy. Its initial-state part is the change in the depth of the shell's Kohn–Sham level without a hole, and its final-state part is the rest, which is negative where the hole is better screened. Satellites, multiplets and vibrations are left out.", "method": "Plane-wave PAW DFT in VASP 6.6.1, in r²SCAN, RPBE and PBEsol, all on that one structure, with a cutoff of 450 eV, real-space projectors, Gaussian smearing of 0.15 eV, a Γ-centred 3×3 mesh, and the Coulomb kernel cut off across the vacuum. The PAW files are Mo_sv, C, S_GW, O and H. Each energy is the difference of two self-consistent total energies, with and without the hole (ΔSCF). The hole is spherical and has no spin, and the rest of the core is frozen. The runs have no spin. The electron goes to the Fermi level. Our own classical correction, for a charge and its mirror image with the calculated dipole, takes out the repulsion of the hole's periodic images. Charges are Bader's, from critic2, and count the hole's own. They're only a rough guide to a shift, since a hole makes its atom's basin swell, and the border between two atoms of one element moves easily. So a species' gain of Bader electrons overstates what the hole draws from the slab, most of all where its atom is bonded to the surface. A bond here is a distance within about 0.4 Å of the sum of two covalent radii.", "scale": "The calculation gives only differences, so each functional is made to match one measured line of each element, which no shift depends on: S 2p3/2 at 170.2 eV in H2S gas (as given by Jolly, 1980); O 1s at 539.9 eV in H2O gas (as given by Ozaki et al., 2016); C 1s at 290.84 eV in CH4 gas (as given by Wang and Chong, 2025); Mo 3d5/2 at 227.9 eV from the Fermi level in molybdenum (as given by the X-Ray Data Booklet).", "known_errors": "Our lab check was on faces of metals, clean and with atoms or small molecules. r²SCAN missed 19 measured shifts of the substrate's own top atoms by 0.07 eV on average, or 20% of their mean size (RPBE by 0.06 eV and PBEsol by 0.06 eV), and by 0.1 at most, and had the right sign in 15 of the 15 of 0.2 eV or more. It missed 34 binding energies by 0.20 eV on average, or 0.05% (RPBE by 0.26 eV and PBEsol by 0.27 eV), and by 0.7 at most. In a change of those from one species or surface to another it missed by 0.29 eV, or 23% of the changes' mean size. That met our own marks. It had no case like this one, with such a species on this sort of substrate, so these values' errors may be larger. On the molecules by which we chose the PAW files, r²SCAN's shifts differed on average from those of all-electron PySCF, whose whole core relaxes, by 0.29 eV for S (6%; 6 molecules; 0.05 eV in the final-state part alone), 0.03 eV for O (2%; 8 molecules; 0.05 eV in the final-state part alone), 0.05 eV for C (1%; 10 molecules; 0.03 eV in the final-state part alone) and 0.17 eV for Mo (3%; 4 molecules; 0.04 eV in the final-state part alone). In tests on Al, Cu or Ru, a line moved by 0.02 eV on average and 0.07 at most with the holes twice as far apart, at the same coverage (6 holes, in PBEsol); by 0.01 eV on average and 0.02 at most with a finer k-mesh (6 holes, in PBEsol); by 0.04 eV on average and 0.14 at most with a cutoff of 600 eV and exact projectors (6 holes, in r²SCAN). At the top of a tall species the holes' distance moved one by 0.11 eV. No thicker slab of a metal was tested. No shift of a surface species from a free molecule was checked against measurements, and such a one also has the error of the face's vacuum level. The lines are for this coverage, and include the field of the species in the other cells. In three PBEsol tests outside metals, a quarter of the coverage moved a line by 0.14 to 0.37 eV, or 14 to 27% of the species' change to the vacuum level. A line also depends on its structure: bonds 0.02 Å shorter moved one molecule's Hf 4f by 0.22 eV.", "substrate": {"about": "Its own lines are of a hole in a supercell of 64 atoms of the bulk crystal, at the slab's calculated lattice. The scales' crystals have lattices of their own, so even a pure metal's line can differ a little from the one that sets its scale.", "binding_energy_eV": {"Mo 3d5/2": {"r²SCAN": 227.9, "RPBE": 227.9, "PBEsol": 227.9}}, "clean_face's_work_function_eV": {"r²SCAN": 4.63, "RPBE": 4.45, "PBEsol": 4.74}, "work_function_with_the_species_in_r²SCAN_eV": 4.0}, "lines": [{"line": "S 2p3/2", "atom": "S1", "which_is": "S in CH3OS, bonded to O and C, and to 2 Mo of the surface", "atoms_like_it_with_itself": 1, "bond_lengths_ang": {"O": [1.6], "C": [1.8], "surface Mo": [2.37, 2.4]}, "height_over_the_clean_face's_outermost_heavy_atom_ang": 1.9, "binding_energy_eV": {"r²SCAN": 164.38, "RPBE": 164.35, "PBEsol": 164.37}, "shifts": [{"from": "free MeSO3H's S bonded to 3 O and C", "eV": {"r²SCAN": -5.85, "RPBE": -5.73, "PBEsol": -5.44}, "initial-state_part_in_r²SCAN_eV": -2.09, "final-state_part_in_r²SCAN_eV": -3.76}], "in_r²SCAN": {"bader_charge_without_and_with_the_hole_e": [0.38, 0.06], "species'_gain_of_bader_electrons_with_the_hole": 0.87, "correction_for_the_hole's_images_already_included_eV": 0.0}}, {"line": "O 1s", "atom": "O2", "which_is": "O, bonded to 3 Mo of the surface", "atoms_like_it_with_itself": 1, "bond_lengths_ang": {"surface Mo": [2.0, 2.03, 2.13]}, "height_over_the_clean_face's_outermost_heavy_atom_ang": 1.2, "binding_energy_eV": {"r²SCAN": 530.14, "RPBE": 530.21, "PBEsol": 530.42}, "shifts": [{"from": "free MeSO3H's O bonded to S", "eV": {"r²SCAN": -3.67, "RPBE": -3.67, "PBEsol": -3.36}, "initial-state_part_in_r²SCAN_eV": 0.85, "final-state_part_in_r²SCAN_eV": -4.52}], "in_r²SCAN": {"bader_charge_without_and_with_the_hole_e": [-1.12, -0.77], "species'_gain_of_bader_electrons_with_the_hole": 0.69, "correction_for_the_hole's_images_already_included_eV": 0.0}}, {"line": "C 1s", "atom": "C3", "which_is": "C in CH3OS, bonded to 3 H and S", "atoms_like_it_with_itself": 1, "bond_lengths_ang": {"H": [1.09, 1.09, 1.09], "S": [1.8]}, "height_over_the_clean_face's_outermost_heavy_atom_ang": 3.6, "binding_energy_eV": {"r²SCAN": 285.0, "RPBE": 284.99, "PBEsol": 284.96}, "shifts": [{"from": "free MeSO3H's C bonded to 3 H and S", "eV": {"r²SCAN": -2.5, "RPBE": -2.58, "PBEsol": -2.4}, "initial-state_part_in_r²SCAN_eV": 0.33, "final-state_part_in_r²SCAN_eV": -2.83}], "in_r²SCAN": {"bader_charge_without_and_with_the_hole_e": [-0.13, -1.12], "species'_gain_of_bader_electrons_with_the_hole": 0.73, "correction_for_the_hole's_images_already_included_eV": -0.06}}, {"line": "O 1s", "atom": "O4", "which_is": "O in OH, bonded to H, and to 2 Mo of the surface", "atoms_like_it_with_itself": 1, "bond_lengths_ang": {"H": [0.97], "surface Mo": [2.12, 2.12]}, "height_over_the_clean_face's_outermost_heavy_atom_ang": 1.7, "binding_energy_eV": {"r²SCAN": 531.34, "RPBE": 531.34, "PBEsol": 531.44}, "shifts": [{"from": "free MeSO3H's O bonded to H and S", "eV": {"r²SCAN": -4.33, "RPBE": -4.33, "PBEsol": -4.07}, "initial-state_part_in_r²SCAN_eV": -0.52, "final-state_part_in_r²SCAN_eV": -3.81}], "in_r²SCAN": {"bader_charge_without_and_with_the_hole_e": [-1.26, -0.85], "species'_gain_of_bader_electrons_with_the_hole": 0.5, "correction_for_the_hole's_images_already_included_eV": 0.0}}, {"line": "O 1s", "atom": "O5", "which_is": "O in CH3OS, bonded to S, and to Mo of the surface", "atoms_like_it_with_itself": 1, "bond_lengths_ang": {"S": [1.6], "surface Mo": [2.13]}, "height_over_the_clean_face's_outermost_heavy_atom_ang": 2.1, "binding_energy_eV": {"r²SCAN": 530.61, "RPBE": 530.6, "PBEsol": 530.76}, "shifts": [{"from": "free MeSO3H's O bonded to S", "eV": {"RPBE": -3.28, "PBEsol": -3.02}, "initial-state_part_in_r²SCAN_eV": 0.91, "final-state_part_in_r²SCAN_eV": -4.11}], "in_r²SCAN": {"bader_charge_without_and_with_the_hole_e": [-1.2, -0.78], "species'_gain_of_bader_electrons_with_the_hole": 0.78, "correction_for_the_hole's_images_already_included_eV": 0.0}}, {"line": "Mo 3d5/2", "atom": "Mo6", "which_is": "surface Mo bonded to 10 Mo, and to O and S of the species", "atoms_like_it_with_itself": 1, "bond_lengths_ang": {"Mo": "2.67 to 3.22", "species O": [2.13], "species S": [2.4]}, "height_over_the_clean_face's_outermost_heavy_atom_ang": 0.1, "binding_energy_eV": {"r²SCAN": 227.94, "RPBE": 227.91, "PBEsol": 227.91}, "shifts": [{"from": "the substrate's own line", "eV": {"r²SCAN": 0.04, "RPBE": 0.02, "PBEsol": 0.01}, "initial-state_part_in_r²SCAN_eV": 0.15, "final-state_part_in_r²SCAN_eV": -0.11}], "in_r²SCAN": {"bader_charge_without_and_with_the_hole_e": [0.43, -0.02], "correction_for_the_hole's_images_already_included_eV": 0.0}}, {"line": "Mo 3d5/2", "atom": "Mo7", "which_is": "surface Mo bonded to 10 Mo, and to O of the species", "atoms_like_it_with_itself": 5, "bond_lengths_ang": {"Mo": "2.66 to 3.22", "species O": [2.13]}, "height_over_the_clean_face's_outermost_heavy_atom_ang": 0.1, "binding_energy_eV": {"r²SCAN": 227.93, "RPBE": 227.91, "PBEsol": 227.91}, "shifts": [{"from": "the substrate's own line", "eV": {"r²SCAN": 0.03, "RPBE": 0.01, "PBEsol": 0.01}, "initial-state_part_in_r²SCAN_eV": 0.18, "final-state_part_in_r²SCAN_eV": -0.15}], "in_r²SCAN": {"bader_charge_without_and_with_the_hole_e": [0.33, -0.12], "range_of_the_like_atoms'_initial-state_shifts_from_this_one_eV": [-0.15, 0.09], "correction_for_the_hole's_images_already_included_eV": 0.0}}, {"line": "Mo 3d5/2", "atom": "Mo8", "which_is": "surface Mo bonded to 10 Mo, and to S of the species", "atoms_like_it_with_itself": 1, "bond_lengths_ang": {"Mo": "2.66 to 3.18", "species S": [2.37]}, "height_over_the_clean_face's_outermost_heavy_atom_ang": 0.1, "binding_energy_eV": {"r²SCAN": 227.68, "RPBE": 227.67, "PBEsol": 227.67}, "shifts": [{"from": "the substrate's own line", "eV": {"r²SCAN": -0.22, "RPBE": -0.23, "PBEsol": -0.23}, "initial-state_part_in_r²SCAN_eV": -0.13, "final-state_part_in_r²SCAN_eV": -0.09}], "in_r²SCAN": {"bader_charge_without_and_with_the_hole_e": [0.16, -0.3], "correction_for_the_hole's_images_already_included_eV": 0.0}}], "agreement_of_the_functionals": {"shifts_whose_sign_they_agree_on": 6, "shifts_whose_sign_they_disagree_on": 0, "other_shifts_within_0.1_eV_of_zero_in_one_or_more": 2, "their_mean_span": "0.18 eV, or 7% of the shifts' mean size"}, "clean_face's_top_atoms'_binding_energies_in_r²SCAN_eV": ["Mo bonded to 10 Mo, 0.0 Å deep: 227.71", "Mo bonded to 14 Mo, 2.1 Å deep: 228.03"], "structure": {"about": "In Å, with z along the outward normal. The atoms with lines are numbered, and the rest of the species and the slab's nearest atoms follow.", "cell_ang": [[10.891, 0.0, 0.0], [-3.63, 10.268, 0.0], [0.0, 0.0, 21.0]], "atoms": ["S1 0.00 0.00 0.00", "O2 -1.69 -2.51 -0.66", "C3 -0.57 -0.26 1.69", "O4 3.92 -1.38 -0.21", "O5 1.49 0.56 0.23", "Mo6 -0.13 -1.61 -1.78", "Mo7 1.68 1.06 -1.83", "Mo8 -1.12 1.05 -1.80", "H -1.53 -0.78 1.60", "H -0.68 0.70 2.18", "H 0.16 -0.89 2.20", "H 3.77 -0.62 0.37", "Mo -1.95 -4.11 -1.84", "Mo -2.99 -1.51 -1.86", "Mo 2.54 -1.58 -1.81", "Mo 5.30 -1.58 -1.80", "Mo -3.78 1.01 -1.88", "Mo -1.98 3.56 -1.87", "Mo 0.76 3.56 -1.92", "Mo -1.97 -0.29 -3.99", "Mo 2.56 2.31 -4.06", "Mo 0.74 -0.28 -4.01", "Mo -0.15 2.29 -4.02", "Mo 4.40 1.09 -1.94", "Mo 0.82 -4.19 -1.91", "Mo -1.09 -2.87 -4.05", "Mo -2.88 2.29 -4.02", "Mo 1.62 -2.84 -4.03", "Mo 3.45 -0.27 -4.00", "Mo 3.49 3.61 -1.91", "Mo 3.46 -4.15 -1.91"]}, "run_times": ["the ground state of a slab in VASP, in PBEsol and then RPBE and then r²SCAN (73 atoms): 3,198 s on 16 vCPUs (AMD EPYC).", "a core hole of a slab in VASP, in PBEsol and then RPBE and then r²SCAN, 8 runs (73 atoms): 2,407 to 3,697 s each on 16 vCPUs (AMD EPYC)."]}